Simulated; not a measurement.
{"step": "AlH2(dmap)* → AlH(dmap)* + H*", "abbreviations": {"dmap": "1-dimethylamino-2-propoxide, C5H12NO"}, "face": "Ni(111)", "about": "Part of a network of reactions for the thermal atomic layer deposition of Ni on itself. The slab was cut from the crystal at rev-vdW-DF2's lattice (a = 3.497 Å), and is 6.1 Å thick, with its lowest 50% of atoms held. It's a magnet in rev-vdW-DF2, with up to 0.7 μB on an atom, and the learned potentials that proposed its structures take no spin. In rev-vdW-DF2's tests of this slab with Cl, CO and an adatom, a finer k-mesh than the energies' moved an energy of adsorption by up to 0.01 eV (0.8%), a wider cell (where the site was the same) by 0.007 eV (0.4%), and more held layers by 0.01 eV (0.6%), where the percentages are of those energies' mean size. r²SCAN+rVV10 makes the clean slab a stronger magnet than rev-vdW-DF2 does (0.81 μB an atom against 0.65), and can stand apart on it: counted from CH₄ and H₂, it puts a C atom 0.48 eV higher, against at most 0.13 on the pure metals without spin.", "method": "Plane-wave PAW DFT in our DFT code. rev-vdW-DF2 made the structures and vibrations, from starts that learned potentials proposed, and r²SCAN+rVV10, optB88-vdW and RPBE are single points on those structures. optB88-vdW is close kin to rev-vdW-DF2, so their agreement shows little, and RPBE has no dispersion, so it binds large fragments too weakly. A star marks what is adsorbed. Each fragment is alone in its cell on a clean face, where a film that grows is crowded and rough. Energies are electronic, with no zero-point energy unless they say so. The slab is Ni64, with its lowest 32 atoms held, in a cell of 0.85 nm² by 25 Å, with a dipole correction. Its k-mesh is 2×2 shifted for structures and 3×3 shifted for energies, which are extrapolated from a Gaussian smearing of 0.2 eV. Each energy had a search for lower electronic states. rev-vdW-DF2's also tested for a magnet, and the other methods have spin only where it found one. Wavenumbers are with the slab held still, so by the reduced mass the stretch of a bond to one of its atoms is too low, by up to about half where that atom is much the lighter. Reactants and products are each at their lowest found, and apart, from runs that aren't among those timed here. Free molecules and solids were relaxed in rev-vdW-DF2 too, in cells and meshes of their own, and each method has one cutoff for them and the slab. Atoms count as bonded within 1.22 times the sum of their covalent radii plus 0.1 Å, and hollows of different stacking aren't told apart.", "search": "The learned potential PET-MAD began 18 scans and 40 guesses with the bonds half made, and refined the lowest, which it also tried at 24 other places. Another learned potential climbed from 32 copies of the lowest tops. DFT tried 1 of the lowest paths, and a lower one may exist. Moves between sites and conformers are taken to be faster than the step. One calculator jumped between all these structures, which is the likely cause of any warning on its trajectory's energy.", "known_errors": ["Against 15 barriers of small molecules on Ru, Rh, Ir and NiAl, derived from measurements (three are those of functionals that match molecular beams, one of them RPBE), the mean absolute error was 0.41 eV (46% of the mean size) in rev-vdW-DF2, 0.50 (55%) in r²SCAN+rVV10, 0.35 (39%) in optB88-vdW and 0.16 (18%) in RPBE. On average rev-vdW-DF2 put the 7 from the gas 0.56 eV (77%) too low, the 5 splittings on the surface 0.29 eV (31%) too low and the 3 recombinations 0.28 eV (22%) too high. In rev-vdW-DF2, 29 differences between them of over 0.2 eV (0.87 on average) were 58% off, and 86% had the right sign. So rev-vdW-DF2 missed our pass mark (0.2 eV and 25%, with differences under 50% off and 85% right in sign). RPBE met it. Trends between faces are barely tested. No measured case had a halogen, a precursor or a large ligand, or was on Mo or a silicide.", "In all 26 whole reactions that were checked against tabulated enthalpies (of metal halides, carbonyls and RuO₄), all four methods put the way from the gaseous precursor to the film too far uphill, by a mean 1.6 to 1.9 eV a molecule (47% to 57% of the mean size). Their spread doesn't show this error, and how it's shared among the steps is unknown.", "A random 162 steps were searched again on PET-MAD alone, about three times as hard and from another seed. In rev-vdW-DF2 its top was over 0.1 eV lower (about 14% of a typical barrier) in 24, and that much higher in 11. Only 10 of the lower ones were converged saddles that lead to the products, and those were at most 0.5 eV lower.", "As a test of the program alone, VASP made r²SCAN+rVV10 single points on the same structures for 1099 steps of smaller fragments without spin. Its barriers differed from our DFT code's by a mean 0.004 eV (0.6% of their mean size), and by at most 0.03."], "outcome": "On the lowest proposed path DFT found no saddle, and its start relaxed straight to the products. The top is no stationary point: DFT relaxed it with its reacting coordinates held where PET-MAD's path was highest, and with springs on any other bond within the adsorbate that was about to part.", "top_above_the_reactants_eV": {"r²SCAN+rVV10": -0.03, "optB88-vdW": -0.05, "RPBE": -0.29}, "top_above_the_free_molecule_eV": {"r²SCAN+rVV10": -2.77, "optB88-vdW": -2.42, "RPBE": -1.0, "signs": "agree"}, "reaction_energy_eV": {"rev-vdW-DF2": 0.45, "r²SCAN+rVV10": 0.36, "optB88-vdW": 0.46, "RPBE": 0.54, "range": "0.18 eV, 40% of their mean size (0.10 eV without RPBE)", "signs": "agree"}, "rates": {"about": "By transition-state theory, at kT/h over the highest in free energy of the top and the two sides, with no tunnelling, diffusion or count of equivalent paths. Where two fragments meet, a constant is per site, and is to be multiplied by both coverages. The adsorbate's atoms vibrate harmonically on a rigid slab, with imaginary modes and those under 50 cm⁻¹ raised to that, which understates the entropy of what is loosely bound.", "°C": [200, 300, 400], "backward": "In every method its free energy only falls, so it's at the theory's ceiling of kT/h, about 1e13 per s."}, "in_rev-vdW-DF2": {"apart": {"AlH2(dmap)*": "Al to 3 Ni; N to 1 Ni; H to 1 Ni (×2)", "AlH(dmap)*": "Al to 3 Ni; O to 3 Ni", "H*": "H to 3 Ni"}, "along_the_path": {"top": {"eV_against_the_top_on_the_structures_mesh": 0.0, "parting_Al1–H21_Å": 2.03, "bonded": "Al to 4 Ni; H to 1 Ni (×2)"}, "after": {"eV_against_the_top_on_the_structures_mesh": -0.93, "parting_Al1–H21_Å": 3.2, "bonded": "Al to 3 Ni; H to 3 Ni (×2)"}}, "at_the_top": {"bonds_to_the_slab_Å": {"Al1–Ni(s)": [2.31, 2.32, 2.49, 2.91], "H21–Ni(s)": [1.53], "H22–Ni(s)": [1.55]}, "own_bonds_Å": {"C2–C6": 1.52, "Al1–O8": 1.82, "C6–O8": 1.42, "C6–C9": 1.55, "Al1–N12": 2.06, "C9–N12": 1.5, "N12–C13": 1.48, "N12–C17": 1.48, "Al1–H22": 1.89}, "bader_charge_e": 0.63, "bader_charges_e": {"Al1": 2.21, "C2": 0.03, "C6": 0.51, "O8": -1.26, "C9": 0.26, "N12": -1.12, "C13": 0.28, "C17": 0.28}, "work_function_eV": {"clean": 5.33, "with_it": 3.15}, "d_band_centre_of_the_bonded_atoms_when_clean_eV": -1.46, "moment_of_the_cell_μB": {"clean": 41.45, "with_it": 40.3}, "largest_move_of_a_slab_atom_Å": 0.17, "wavenumbers_cm-1": "125i 50 54 63 98 119 124 152 171 228 251 258 272 295 313 344 375 394 409 436 452 495 589 637 787 795 840 894 927 968 1003 1050 1077 1081 1099 1160 1170 1225 1259 1300 1335 1339 1355 1389 1409 1427 1429 1429 1440 1442 1453 1460 1553 1641 2811 2909 2914 2923 2933 2968 2982 2997 3004 3010 3029 3048", "structure_Å": "Al1 0.00 0.00 1.81; C2 2.97 0.99 4.29; H3 3.69 0.43 4.90; H4 3.49 1.84 3.83; H5 2.18 1.39 4.95; C6 2.40 0.11 3.18; H7 3.26 -0.22 2.55; O8 1.51 0.85 2.36; C9 1.69 -1.19 3.65; H10 1.97 -1.47 4.69; H11 1.97 -2.01 2.98; N12 0.20 -1.07 3.56; C13 -0.35 -0.25 4.67; H14 0.09 0.76 4.64; H15 -1.44 -0.18 4.55; H16 -0.12 -0.72 5.64; C17 -0.42 -2.41 3.57; H18 -1.51 -2.31 3.46; H19 -0.04 -2.99 2.71; H20 -0.19 -2.94 4.51; H21 -0.75 1.84 1.41; H22 -1.76 -0.68 1.70; Ni(s) -1.65 -0.87 0.17; Ni(s) 0.85 -0.94 -0.12; Ni(s) -0.48 1.35 -0.02; Ni(s) 2.03 1.24 0.14"}}, "notes": ["Past the top further bonds part, to give Al(dmap)* + 2 H*, so the path doesn't end at the equation's products, and any backward rate follows only from detailed balance. ", "No barrier was sought between the gas and its adsorbed state.", "In rev-vdW-DF2, r²SCAN+rVV10, optB88-vdW, RPBE the top lies below the reactants or the products, so the barrier is only the rise to the higher of those."], "run_times": ["a search for a fragment's poses with the learned potential PET-MAD (86 atoms): 2,090 s on 16 vCPUs (Intel Xeon).", "a search for a step's saddles with the learned potential PET-MAD (86 atoms): 1,529 s on 16 vCPUs (Intel Xeon).", "rev-vdW-DF2 search for a saddle and its ends in our DFT code, with the learned potential PET-MAD choosing the steps (86 atoms): 1,367 s on 16 vCPUs (AMD EPYC).", "rev-vdW-DF2 relaxation of a slab in our DFT code (64 atoms): 78 s on 16 vCPUs (AMD EPYC).", "rev-vdW-DF2 single point on a slab in our DFT code, with a search for lower electronic states, 3 runs (64 to 86 atoms): 123 to 404 s each on 16 vCPUs (AMD EPYC, Intel Xeon).", "r²SCAN+rVV10 single point on a slab in our DFT code, with a search for lower electronic states, 2 runs (64 to 86 atoms): 746 to 859 s each on 16 vCPUs (AMD EPYC, Intel Xeon).", "optB88-vdW single point on a slab in our DFT code, with a search for lower electronic states, 2 runs (64 to 86 atoms): 169 to 463 s each on 16 vCPUs (AMD EPYC, Intel Xeon).", "RPBE single point on a slab in our DFT code, with a search for lower electronic states, 2 runs (64 to 86 atoms): 147 to 187 s each on 16 vCPUs (AMD EPYC, Intel Xeon).", "searches for saddles and their ends with a learned potential, and not DFT (86 atoms): 34 s on one shared H100.", "rev-vdW-DF2 force constants of an adsorbate by finite differences in our DFT code, 4 runs (86 atoms): 748 to 2,448 s each on 16 vCPUs (AMD EPYC, Intel Xeon)."]}